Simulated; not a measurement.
{"formula": "CuCoP2O7", "space_group": "P1", "property": "altermagnetism and spin splitting", "method": {"name": "r²SCAN+U (U = 2.3 eV on Co)", "program": "dft", "known_error": "Its classing of a given order agreed with a second analysis for all 137 antiferromagnets in our tests, so it is as sure as the calculated order and structure."}, "notes": ["The remaining notes are on the crystal's structure and ground state.", "r²SCAN binds monovalent Cu in oxides too weakly against divalent Cu and the metal, by about 0.1 eV for each Cu atom in our test against measurement. So it makes Cu₂O unstable against CuO and Cu, though the real one is stable.", "r²SCAN+U can choose the wrong magnetic order, or give one to a crystal that really has none."], "caution": "The crystal's structure or ground state is in some doubt; see the notes after the results.", "structure": {"cell": {"a": 4.553, "b": 5.234, "c": 5.409, "alpha": 101.3, "beta": 100.85, "gamma": 101.11}, "sites": [["Cu", "1a", 0, 0, 0], ["Co", "1a", 0.9899, 0.6452, 0.4061], ["P", "1a", 0.4231, 0.512, 0.8951], ["P", "1a", 0.6039, 0.0998, 0.4764], ["O", "1a", 0.2427, 0.3544, 0.0471], ["O", "1a", 0.2398, 0.671, 0.7518], ["O", "1a", 0.2906, 0.9322, 0.3091], ["O", "1a", 0.5322, 0.3079, 0.6959], ["O", "1a", 0.7277, 0.6954, 0.068], ["O", "1a", 0.7883, 0.2534, 0.325], ["O", "1a", 0.7876, 0.9318, 0.6182]], "relaxed_in": "r²SCAN+U (U = 2.3 eV on Co)", "starting_structure": "a calculated one from the Alexandria database"}, "values": {"is_altermagnet": false, "largest_spin_moment_within_a_sphere_μB": 2.57}, "ground_state": {"method": "r²SCAN+U", "program": "dft", "energy_above_hull_meV_per_atom": 25, "magnetic_order": "antiferromagnetic"}, "notes_on_the_results": {"notes": ["In the calculated order, spins are opposed in all of the Co–Cu pairs at 3.14 Å and in all at 3.37 Å. The real crystal's pattern can be another.", "It isn't an altermagnet, since a translation takes one spin's atoms to the other's, which makes the two spins' bands the same at every k-point. None of the orders that were searched is one.", "The remaining notes are on the crystal's structure and ground state.", "The crystal lies 25 meV per atom above another structure of this formula, one built by analogy with a form of ZnCoP₂O₇, in space group P2_1/c.", "The crystal has moments on Cu, which has no U, and in our tests on such compounds the gap in r²SCAN+U was typically a third of HSE06's."]}}